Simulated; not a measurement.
{"formula": "BaCoN", "space_group": "Pnma", "property": "refractive index and optical absorption", "method": {"name": "r²SCAN by independent particles, moved to HSE06's gap, without excitons, local fields, phonons or spin–orbit coupling", "program": "dft", "known_error": "We have no test on magnets, and in our tests on 54 other crystals with direct gaps over 1.2 eV, it missed the refractive index measured below the gap by 3% on average."}, "notes": ["HSE06 can open a false gap in a magnetic chalcogenide, pnictide or intermetallic compound of V, Cr, Fe, Co or Ni that is really a metal, or make a real gap far too wide: in one of our tests three times the measured one.", "The onsets share the error of HSE06's gap. In our tests on 44 magnetic insulators of 3d metals, HSE06 missed the measured gap, mostly an edge of absorption, by 0.7 eV on average, and was usually too wide.", "The remaining notes are on the crystal's structure and ground state.", "r²SCAN can choose the wrong magnetic order, or give one to a crystal that really has none."], "caution": "Some of these results are doubtful; see the notes after them.", "structure": {"cell": {"a": 9.59, "b": 23.654, "c": 5.475}, "sites": [["Ba", "4c", -0.0021, 0.25, 0.0018], ["Ba", "8d", 0.1594, 0.5492, 0.4946], ["Ba", "8d", 0.169, 0.1515, 0.4595], ["Co", "4a", 0, 0, 0], ["Co", "8d", 0.0079, 0.6033, 0.0395], ["Co", "8d", 0.1557, 0.6984, 0.4626], ["N", "4c", 0.2717, 0.25, 0.1694], ["N", "8d", 0.0693, 0.0576, 0.1834], ["N", "8d", 0.0834, 0.6493, 0.2559]], "relaxed_in": "r²SCAN", "starting_structure": "a calculated one from the Materials Project"}, "values": {"refractive_index_at_long_wavelengths": 3.1, "electronic_permittivity": 9.59, "refractive_index_at_589_nm": 3.43, "refractive_index_at_589_nm_by_polarisation": {"along a": 3.36, "along b": 3.61, "along c": 3.41}, "birefringence_at_long_wavelengths": 0.555, "birefringence_at_589_nm": 0.248, "abbe_number": null, "onset_of_direct_absorption_at_1_per_μm_eV": 0.99, "onset_above_band_gap_eV": 0.09, "onset_of_direct_absorption_at_10_per_μm_eV": 1.71, "direct_absorption_at_589_nm_per_μm": 26, "efficiency_of_an_ideal_solar_cell_0.5_μm_thick_by_direct_absorption_percent": 27.8}, "ground_state": {"method": "r²SCAN", "program": "dft", "energy_above_hull_meV_per_atom": 0, "magnetic_order": "antiferromagnetic"}, "notes_on_the_results": {"notes": ["Every transition is moved up by 0.64 eV, which makes the least direct gap 0.90 eV, as in HSE06. That is also its band gap.", "The transition across r²SCAN's least direct gap, at Γ, is weak: its Kane energy 2|p|²/m is 0.04 eV, as a mean over polarisations (0.01 along a, 0.08 along b and 0.03 along c). That is summed over the 2 transitions within about 0.03 eV of the lowest. The first transition at that point whose mean Kane energy is 1 eV or more lies 1.68 eV higher.", "Some polarisation reaches 1 per μm at 0.96 eV, and at 1.18 eV all of them do, a spread of 0.21 eV. By axis, it is first reached at 1.18 eV along a, 0.96 eV along b and 1.11 eV along c.", "Up to 8 eV, the mean ε₂, smoothed by 0.1 eV, has a peak of 9.3 at 3.3 eV.", "Light of 589 nm lies above the direct gap, so the index there is the real part of a complex one, which we haven't tested and which can change fast with the wavelength. The mean index doesn't rise from 656 nm to 486, where it is 3.75 and 3.16, so it has no Abbe number.", "Sunlight (AM1.5G) offers 52.1 mA/cm² above the band gap of 0.90 eV, of which a film 500 nm thick on a mirror, with no reflection at its front, absorbs 49.4. With only the radiative loss of a perfect absorber with that gap, a film's efficiency would be 27.8%. That is as uncertain as the absorption near the edge.", "The shift exceeds the gap that it corrects, so the strength of the absorption near the edge is uncertain. Where that absorption is strong, the index is uncertain too, even at long wavelengths. In a magnet one shift for all transitions is crude, and those within an ion's own shell, which colour many such crystals, are missing.", "The remaining notes are on the crystal's structure and ground state.", "Calculated moments can open a gap as narrow as this crystal's in one that is really a metal, as r²SCAN's do in TaSe₂, though a real gap may also be wider."]}, "run_times": {"this_property": ["HSE06 single point with band energies, 3 runs (60 atoms, 6 k-points, spin-polarised): from 3.0 min (bands at 1 k-point) to 4.9 min (bands at 7 k-points) on 32 vCPUs, summing to 11 min.", "PBEsol+U single point, 2 runs (60 atoms, 4 k-points, spin-polarised): 40 to 56 s each on 4 vCPUs (Intel Xeon 6975P-C).", "PBEsol+U search for the lowest filling of the orbitals (60 atoms, 4 k-points, spin-polarised, light settings): 3.3 min on 16 vCPUs (AMD EPYC).", "r²SCAN single point with independent-particle optics (60 atoms, 30 k-points, 755 bands, k·p interpolation between the k-points, spin-polarised): 17 min on 16 vCPUs (Intel Xeon).", "r²SCAN single point with independent-particle optics (60 atoms, 30 k-points, 1 k-point for the optics, 272 empty bands, spin-polarised): 52 s on one H100 GPU.", "Together these used 11 vCPU-hours and 52 s of an H100."]}}